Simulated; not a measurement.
{"formula": "ZnSiN2", "space_group": "Pna2_1", "property": "point defect", "of": {"defect": "Cr on Zn's site"}, "method": {"name": "r²SCAN supercell at one k-point, searched from several starting structures in PBEsol, corrected for its size, and set against HSE06's band edges", "program": "VASP 6.6.1, with our DFT code for the band edges and the permittivity, and pydefect 0.10.1 for the correction", "known_error": "Twenty-nine levels of Ti to Cu, nearly all in tetrahedral semiconductors, were 0.2 eV from measured ones on average, but both in gaps of over 3.5 eV were 0.8 too high; formation energies were 0.5 eV off for Schottky and Frenkel pairs, nearly all in halides, and a like calculation of neutral oxygen vacancies was 0.8 eV off."}, "notes": ["Charges from +4 to −2 were calculated, in a supercell of 64 atoms whose images lie 9.6 Å apart. There, at one mean-value k-point, away from Γ, VASP relaxed 53 defect structures with PBEsol, and then, with r²SCAN, the best at each charge that the defect held. A relaxation stops, often at its first step in the second functional, once it is predicted to gain under 4 meV more in the first or 8 meV in the second, and that gain is counted. One that runs out of steps may have up to 50 meV left. The size correction (after Kumagai and Oba) uses a static permittivity of 9.0 to 9.8 by axis.", "The remaining notes are on the crystal's structure and ground state.", "The gap in r²SCAN is typically 20 to 30% too narrow, by our tests."], "caution": "Some of these results are doubtful; see the notes after them.", "structure": {"cell": {"a": 5.235, "b": 6.254, "c": 5.022}, "sites": [["Zn", "4a", 0.0836, 0.1245, 0], ["Si", "4a", 0.0727, 0.6251, 0.001], ["N", "4a", 0.0555, 0.5988, 0.3469], ["N", "4a", 0.1077, 0.1519, 0.4055]], "relaxed_in": "r²SCAN", "starting_structure": "a calculated one from the Materials Project"}, "values": {"host_band_gap_eV": 4.85, "stable_charges": [2, 1, 0, -1], "further_charges_may_be_stable": true, "transition_levels": [{"charges": "+2/+1", "above_valence_band_eV": 1.15, "below_conduction_band_eV": 3.71}, {"charges": "+1/0", "above_valence_band_eV": 2.57, "below_conduction_band_eV": 2.29}, {"charges": "0/-1", "above_valence_band_eV": 3.97, "below_conduction_band_eV": 0.89}], "formation_energy_with_fermi_level_at_valence_band_top_eV": {"+3": -2.05, "+2": -2.3, "+1": -1.16, "0": 1.41, "-1": 5.38}, "formation_energy_with_fermi_level_in_mid_gap_eV": 1.27, "growth_for_these_energies": {"favours_the_defect": "most", "chemical_potentials_from_elements_at_0_K_eV": {"Cr": -0.41, "Zn": 0.0}, "in_equilibrium_with": ["elemental Zn", "solid Si₃N₄ from the Materials Project", "solid CrN from the Materials Project"]}, "unpaired_electrons": {"+2": 2, "+1": 3, "0": 4, "-1": 5}, "capture_of_a_carrier": {"charge_before": 0, "captures": "hole", "zero_phonon_line_eV": 2.57, "relaxation_energy_eV": 0.61, "mean_phonon_energy_meV": 76, "huang_rhys_factor": 8.0, "classical_barrier_to_nonradiative_capture_eV": 1.57, "emission_peak_if_radiative_eV": 1.96, "emission_width_at_300_K_eV": 0.54}}, "ground_state": {"method": "r²SCAN", "program": "our DFT code", "energy_above_hull_meV_per_atom": 0, "magnetic_order": "none"}, "notes_on_the_results": {"notes": ["Aligned by the mean electrostatic potential, HSE06's valence-band top lies 0.70 eV below r²SCAN's, and its conduction-band bottom 0.24 eV above r²SCAN's, whose gap is 3.91 eV with the supercell's settings. Unless it is said below, a deep level stays put while those edges move, so its depth changes by that edge's shift.", "With r²SCAN, VASP also ran the states that are stable or nearly so in a larger supercell, of 160 atoms whose images lie 12.5 Å apart, but at a charge of +3, a carrier that was held in the first cell didn't stay localised there. So they all keep the first cell's energies, of which that state's is less sure than usual.", "At a charge of +2, with two unpaired electrons and 90% of the atoms' spin on one Cr, it has 4 N at 1.91 to 1.95 Å, where Zn had 4 N at 2.04 Å. At a charge of +1, with three unpaired electrons and 95% of the atoms' spin on one Cr, it has 4 N at 1.99 to 2.05 Å, where Zn had 4 N at 2.04 Å. At a charge of 0, with four unpaired electrons and 95% of the atoms' spin on one Cr, it has 4 N at 2.03 to 2.17 Å, where Zn had 4 N at 2.04 Å. At a charge of −1, with five unpaired electrons and 93% of the atoms' spin on one Cr, it has 4 N at 2.11 to 2.18 Å, where Zn had 4 N at 2.04 Å.", "At a charge of 0 the defect can capture a hole from the valence-band top, which frees 2.57 eV. The atoms then move, by 1.1 amu^½ Å in mass-weighted distance, and give 0.61 eV to phonons, so the emission peaks at 1.96 eV. Of that relaxation, 0.22 eV is the correction for the cell's size, mostly for the ions' polarisation beyond it. The motion and its forces are only those within the cell. By the forces that set off that motion, the phonons' mean energy is 76 meV, and so the Huang–Rhys factor is 8.0. That makes the band 0.51 eV wide at half its height in the cold, and 0.54 eV at 300 K. The two states' parabolas cross 1.6 eV up, which is the classical barrier to capture without light. Any error in HSE06's gap passes into these energies. Stiff modes rule the phonons' mean energy, so the Huang–Rhys factor is a lower bound. This isn't the light of a transition within Cr's own d or f shells, which wasn't calculated. In our tests in GaN, this method's emission peaks were 0.15 to 0.9 eV too low.", "Where Cr has a partly filled d or f shell, its levels are less sure, since r²SCAN misplaces such a shell. At a charge of +4 a state with two unpaired electrons lay lowest in PBEsol, but had some of its charge in a band. So the one that was kept, with no unpaired electrons, may be an excited state, and that charge more stable than it seems.", "With the Fermi level at the valence-band top, the formation energy is −0.99 eV at a charge of +4 and 11.30 eV at −2. By these runs those charges are never stable, and in a larger cell the defect may not keep them.", "N₂ is taken as no richer than at 1000 K and 1 bar, and all else is at 0 K. With the Fermi level less than 1.16 eV above the valence-band top its energy is below zero, so it would form until it had pushed the Fermi level back.", "The size correction reaches 2.5 eV, so the energy at a charge of +3 is less sure. Only the nearest neighbours are listed, so longer bonds may be left out. HSE06 often makes so wide a gap too narrow, by a few tenths of an eV or, in the widest, by over 2 eV, so levels may lie further from one edge or both than is given, and one just inside the true gap may be missed. The edges' error also passes into the formation energies of charged states, and of those with a shallow or localised carrier."]}, "run_times": {"this_property": ["Our DFT code, r²SCAN single point (16 atoms, 72 k-points): 8 s on 4 vCPUs (Intel Xeon 6975P-C).", "Our DFT code, HSE06 single point with band energies (16 atoms, 36 k-points, bands at 8 k-points): 66 s on 16 vCPUs (AMD EPYC).", "Our DFT code, r²SCAN single point with band energies (16 atoms, 108 k-points, bands at 4 k-points): 10 s on 4 vCPUs (AMD EPYC).", "Our DFT code, r²SCAN DFPT Γ-point phonons, permittivity and Born charges with their ground state (16 atoms, 72 k-points, further k-points of its own for the field's response): 4 s on one H100 GPU.", "pydefect, finite-size charge corrections, 55 runs: 1 to 3 s each on 4 vCPUs, summing to 2.0 min.", "Its runs, timed or not, include those on the perfect crystal, and any on an element, but not those behind its hull of competing phases."]}}